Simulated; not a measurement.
{"subject": "Diffusion of one Ir adatom on Cu(111)", "series": ["Adatoms on Cu(111), in which the adatom changes", "Ir adatoms on metals' close-packed faces, in which the substrate's metal changes"], "substrate": "The cell has Cu₆₄ and one adatom, in 10.07 × 10.07 Å at 60°, and is 21.7 Å high. It was cut from the fcc crystal (a = 3.561 Å in r²SCAN+rVV10), with close-packed rows along x, and its lowest 32 atoms are held. The clean slab was relaxed in each semilocal method, also from one random shake, which found nothing lower by over 0.02 eV. No other reconstruction was tried, whatever the real face does.", "method": {"r²SCAN+rVV10": "Plane-wave PAW in the DFT code, with a cutoff of 570 eV (the middle of a smooth one), 3 × 3 k-points centred on Γ, Gaussian smearing of 0.15 eV extrapolated to zero, and a dipole correction. Spin is collinear, with a free moment. Each site and saddle is converged to 0.03 eV/Å on DFT's own forces, and each saddle's DFT curvature along its path is negative or nearly zero, unless a doubt says otherwise. Forces had an SCF tolerance of 1e-6 eV an atom, which is looser than the default. Each energy had the default, and the program's search for lower electronic states.", "PBEsol": "Converged in the same way at its own lattice constant (+0.1%), with a cutoff of 420 eV. Its points began at r²SCAN+rVV10's, and it had no search of its own for other sites or paths.", "RPBE": "Converged in the same way at its own lattice constant (+3.2%), with a cutoff of 420 eV. Its points began at r²SCAN+rVV10's, and it had no search of its own for other sites or paths.", "search": "The learned potential PET-MAD-S v1.6.0, corrected to this case's 13 r²SCAN+rVV10 points, proposed the structures. From 6 unlike places it found 3 sites and traced 3 paths between sites, and 6 exchanges with one surface atom, of which DFT followed the lowest if it came within about 0.6 eV of the hops. Every energy here is DFT's, but which sites a saddle joins, and the stability of each point in other directions, rest on that corrected potential. An exchange that DFT didn't follow can still end far below the adatom's lowest site.", "left_out": "The energies have no zero-point or thermal part, and no spin–orbit coupling. The cell is neutral, and the surface has no defects but those named."}, "known_errors": ["Against 87 measured barriers on flat faces, mostly of metals, r²SCAN+rVV10's median error is 26% (0.08 eV), more often too high than too low, which misses our mark of 20%. Between cases that share an adatom or a substrate and differ by over 0.1 eV, it has the right order in 169 of 186 pairs, with a mean error of 47% of the mean difference. The measurements have errors too, and those of different laboratories sometimes differ severalfold. On the 67 that all three have, the median errors are 25% in r²SCAN+rVV10, 26% in PBEsol and 19% in RPBE.", "Against 26 measured adsorption energies of metal atoms, nearly all on metals, r²SCAN+rVV10's median error is 26% (0.53 eV; always guessing the measured median gives 15%), and it binds too strongly in 21. That misses our mark of 10%.", "A harder search from other starts, begun on another potential, was made for 24 random cases of this sort. It changed none of 31 barriers by over 0.03 eV, and 2 more had a value in only one of the searches. Rearranged structures are only met by chance, and it met one over 0.1 eV below the usual search's lowest in 1 of those cases. In one its lowest site was 1.6 eV (20%) higher.", "In 15 random cases on flat metals, two more layers with a finer k-mesh and more vacuum changed barriers by a mean of 0.01 eV (2% of their mean size) and at most 0.03 eV, and adsorption energies by a mean of 0.04 eV (1% or less of their mean size) and at most 0.14 eV. In 1 case the larger cell gave no barrier. In one more the two cells' lowest sites were unlike structures, 2.8 eV apart.", "In 11 random cases on flat metals, a wider cell changed barriers by a mean of 0.01 eV (3% of their mean size) and at most 0.07 eV, and adsorption energies by a mean of 0.04 eV (1% of their mean size) and at most 0.11 eV. In one more the two cells' lowest sites were unlike structures, 1.1 eV apart."], "meanings": "An adsorption energy is from the clean slab and the free atom, and is negative where the atom binds. A barrier for hopping is the highest saddle on the lowest route that was found from the adatom's lowest site to a copy of it, less that site's energy. A structure counts as rearranged, and not as a site, if an atom of the slab has left its place, or if the adatom lies over 2 Å below where it would touch the slab from above (by covalent radii).", "energies_eV": {"barrier for hopping, in the easiest direction": {"r²SCAN+rVV10": 0.036, "PBEsol": 0.091, "RPBE": 0.079}, "adsorption energy": {"r²SCAN+rVV10": -4.19, "PBEsol": -4.897, "RPBE": -3.591}}, "agreement_between_methods": ["The barrier for hopping spans 0.055 eV among these 3 methods, or 80% of their mean size.", "The adsorption energy spans 1.306 eV among these 3 methods, or 31% of their mean size.", "They agree on the sign of each energy that more than one of them gives."], "rates_per_second": {"about": "At 25, 100, 250 and 400 °C, for crossing one copy of that saddle from the site that its barrier counts from, by transition-state theory with no tunnelling or recrossing. Every method takes r²SCAN+rVV10's prefactors, which treat the adatom alone, on a held slab, as a quantum harmonic oscillator. The prefactors haven't been checked against measurements, and an error of 0.1 eV in a barrier changes a rate 49-fold at 25 °C and 5.6-fold at 400 °C.", "hopping, in the easiest direction": {"prefactor": "1.7e12, 1.7e12, 1.7e12, 1.7e12 (from vibrations of 1.4, 2.9 and 4.3 THz at the site, and 2.4 and 4.2 THz across the saddle)", "note": "The barrier is under 3 kT from 25 °C in r²SCAN+rVV10, and from 100 °C in PBEsol and RPBE. The motion is then no longer by separate hops, and the rate is only a scale.", "r²SCAN+rVV10": "4.3e11, 5.6e11, 7.7e11, 9.2e11", "PBEsol": "5.0e10, 1.0e11, 2.3e11, 3.6e11", "RPBE": "8.0e10, 1.5e11, 3.0e11, 4.4e11", "fastest_over_slowest": "8.5, 5.5, 3.4, 2.6"}}, "routes_in_r²SCAN+rVV10": {"barrier for hopping, in the easiest direction": "Routes of this height span the whole plane. On the corrected potential one of them has 4 moves, of 0.8, 0.8, 0.7 and 0.6 Å, and advances by (2.5, 0.0) Å."}, "sites_and_saddles_in_r²SCAN+rVV10": {"lowest site": {"place": "a bridge", "nearest_neighbours_A": "2 Cu at 2.33, 1 Cu at 2.56, 1 Cu at 2.64", "height_over_the_clean_slab's_outermost_atom_A": 1.74, "most_displaced_atom_of_the_slab": "Cu, by 0.22 Å", "adatom's_Bader_charge_e": -0.43, "adatom's_Hirshfeld_moment_muB": 0.95, "cell's_moment_muB": 1.26, "change_in_the_work_function_eV": -0.19, "atoms_around_the_adatom_A": "Ir 0.00 0.00 0.00; Cu 1.44 -0.08 -1.82; Cu -1.44 -0.08 -1.82; Cu 0.00 2.01 -1.58; Cu 0.00 -2.13 -1.55; Cu 2.54 2.13 -1.72; Cu -2.54 2.13 -1.72; Cu 2.55 -2.27 -1.73; Cu -2.55 -2.27 -1.73; Cu 0.00 -0.79 -3.77"}, "saddle of the hop": {"energy_over_the_lowest_site_eV": 0.036, "place": "an hcp hollow (above an atom of the second layer)", "nearest_neighbours_A": "1 Cu at 2.36, 1 Cu at 2.37, 1 Cu at 2.39", "height_over_the_clean_slab's_outermost_atom_A": 1.8, "most_displaced_atom_of_the_slab": "Cu, by 0.11 Å", "adatom's_Bader_charge_e": -0.37, "adatom's_Hirshfeld_moment_muB": 1.27, "cell's_moment_muB": 1.69, "change_in_the_work_function_eV": -0.23, "adatom's_rough_share_of_the_motion_along_the_path": 0.66, "atoms_around_the_adatom_A": "Ir 0.00 0.00 0.00; Cu 1.35 0.67 -1.82; Cu -1.36 0.67 -1.82; Cu 0.00 -1.62 -1.77; Cu 0.00 2.78 -1.73; Cu 2.51 -1.55 -1.76; Cu -2.52 -1.55 -1.76; Cu 0.00 -0.10 -3.83"}}, "clean_surface": {"work_function_eV": {"r²SCAN+rVV10": 4.93, "PBEsol": 4.93, "RPBE": 4.6}, "top_layer's_d_band_centre_from_the_Fermi_level_eV": {"r²SCAN+rVV10": {"Cu": -2.63}}}, "free_atom": {"moment_muB": {"r²SCAN+rVV10": 3.0, "PBEsol": 3.0, "RPBE": 3.0}}, "run_times": ["r²SCAN+rVV10 relaxation of a bulk metal in the DFT code (1 atoms): 8 s on 8 vCPUs (AMD EPYC).", "r²SCAN+rVV10 relaxation of a clean slab (64 atoms): 268 s on 16 vCPUs (AMD EPYC).", "search for sites and paths on the learned potential PET-MAD-S v1.6.0 (65 atoms): 283 s on 8 vCPUs (Intel Xeon).", "r²SCAN+rVV10 single points that steer the search in the DFT code, 2 runs (65 atoms): 194 to 395 s each on 16 vCPUs (AMD EPYC, Intel Xeon).", "search for sites and paths on the learned potential PET-MAD-S v1.6.0, corrected to the DFT points so far, 3 runs (65 atoms): 102 to 578 s each on 8 vCPUs (AMD EPYC).", "r²SCAN+rVV10 points that settle a minimum, and its search for lower states, in the DFT code, 2 runs (65 atoms): 523 to 987 s each on 16 vCPUs (Intel Xeon).", "r²SCAN+rVV10 points that settle a saddle, and its search for lower states, in the DFT code, 2 runs (65 atoms): 758 to 1,120 s each on 16 vCPUs (AMD EPYC, Intel Xeon).", "r²SCAN+rVV10 single point of a clean slab, with the search for lower states, in the DFT code (64 atoms): 580 s on 16 vCPUs (AMD EPYC).", "r²SCAN+rVV10 states of a free atom in the DFT code (1 atoms): 242 s on 8 vCPUs (AMD EPYC).", "r²SCAN+rVV10 single points for the adatom's vibrations in the DFT code, 2 runs (65 atoms): 562 to 1,073 s each on 16 vCPUs (AMD EPYC, Intel Xeon).", "PBEsol relaxation of a bulk metal in the DFT code (1 atoms): 7 s on 8 vCPUs (AMD EPYC).", "PBEsol relaxation of a clean slab, 2 runs (64 atoms): 11 to 136 s each on 16 vCPUs (AMD EPYC).", "PBEsol single point of a clean slab, with the search for lower states, in the DFT code (64 atoms): 141 s on 16 vCPUs (AMD EPYC).", "PBEsol states of a free atom in the DFT code (1 atoms): 30 s on 8 vCPUs (AMD EPYC).", "PBEsol points that settle a minimum, and its search for lower states, in the DFT code, 2 runs (65 atoms): 213 to 269 s each on 16 vCPUs (AMD EPYC, Intel Xeon).", "PBEsol points that settle a saddle, and its search for lower states, in the DFT code, 2 runs (65 atoms): 270 to 327 s each on 16 vCPUs (AMD EPYC).", "RPBE relaxation of a bulk metal in the DFT code (1 atoms): 6 s on 8 vCPUs (AMD EPYC).", "RPBE relaxation of a clean slab, 2 runs (64 atoms): 14 to 157 s each on 16 vCPUs (AMD EPYC).", "RPBE single point of a clean slab, with the search for lower states, in the DFT code (64 atoms): 157 s on 16 vCPUs (AMD EPYC).", "RPBE states of a free atom in the DFT code (1 atoms): 49 s on 8 vCPUs (AMD EPYC).", "RPBE points that settle a minimum, and its search for lower states, in the DFT code, 2 runs (65 atoms): 436 to 473 s each on 16 vCPUs (AMD EPYC).", "RPBE points that settle a saddle, and its search for lower states, in the DFT code, 2 runs (65 atoms): 421 to 769 s each on 16 vCPUs (AMD EPYC, Intel Xeon)."]}